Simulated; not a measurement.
{"formula": "MnGeON", "space_group": "P4/nmm", "property": "orbital make-up of the electronic states", "method": {"name": "r²SCAN+rVV10, with Löwdin's projections of the states", "program": "our DFT code", "known_error": "In our tests on 61 crystals, our DFT code and VASP agreed within 0.05 eV on a centre and 1 point on a share nine times in ten, but another choice of orbitals often changes a share by 10 to 60% of itself, and typically moves a centre by 0.1 eV, or by 0.3 for an early metal's d and 0.7 for a metal's p."}, "notes": ["Our DFT code projects the states on free atoms' orbitals, made orthogonal by Löwdin's method, and our own script averages over energy, so counts and shares are approximate.", "A shell's centre is the mean energy of the middle 80% of its filled states, over all its element's atoms, and its marks are the means around their 10% and 90% points. Its count includes its share of the bonds, so a formally empty shell has one too.", "What a shell has below the lowest energy that is counted, as in the 2s bands of N, O and F, is left out, so its count can be short.", "Energies are from the Fermi level, and states are counted down to −12 eV, or −17 for Ge 4s. A shell may have gaps between its marks, so its centre is a mean and needn't be a level. Weight in a distant band can pull a mark far out, and the centre too.", "Densities of states are of both spins, and are converged to about 5%, except beside narrow peaks and in dips. Those at the Fermi level are averaged over about 0.1 eV, so beside a steep edge they take in its tail.", "The rest of the states lies in shells that aren't named, such as most elements' outer s, or in no orbital, as between the atoms. Most metals' empty p shells aren't projected on, so their neighbours' counts and shares take in part of that weight.", "The remaining notes are on the crystal's structure and ground state.", "r²SCAN+rVV10 can give a metal moments that are too large, or that the real one lacks, and can choose the wrong order."], "caution": "The crystal's structure or ground state is in some doubt; see the notes after the results.", "values": {"filled_shells": {"Mn 3d": {"electrons_per_atom": 5.2, "centre_eV": -3.01, "lower_mark_eV": -5.7, "upper_mark_eV": -0.9}, "Ge 4s": {"electrons_per_atom": 1.6, "centre_eV": -6.02, "lower_mark_eV": -9.6, "upper_mark_eV": -1.0}, "Ge 4p": {"electrons_per_atom": 1.3, "centre_eV": -4.14, "lower_mark_eV": -6.8, "upper_mark_eV": -1.2}, "O 2p": {"electrons_per_atom": 4.9, "centre_eV": -4.99, "lower_mark_eV": -8.7, "upper_mark_eV": -2.0}, "N 2p": {"electrons_per_atom": 4.3, "centre_eV": -4.12, "lower_mark_eV": -6.2, "upper_mark_eV": -1.0}}, "states_at_the_fermi_level_per_eV_per_atom": 0.011, "mean_states_per_eV_per_atom_in_ranges_from_the_fermi_level": {"−1.5 to 0 eV": 0.52, "−0.3 to 0 eV": 0.073, "0 to 0.3 eV": 0.005, "0 to 1.5 eV": 0.07}, "shares_at_the_fermi_level_percent": {"Mn 3d": 61, "N 2p": 35, "Ge 4s": 1, "O 2p": 1, "the rest": 3}, "states_at_the_fermi_level_per_eV_per_atom_of_its_element": {"Mn 3d": 0.027, "Ge 4s": 0.0, "Ge 4p": 0.0, "O 2p": 0.0, "N 2p": 0.016}}, "structure": {"origin_choice": 2, "cell": {"a": 3.658, "c": 8.146}, "sites": [["Mn", "2a", 0.75, 0.25, 0], ["Ge", "2c", 0.25, 0.25, 0.3772], ["O", "2b", 0.75, 0.25, 0.5], ["N", "2c", 0.25, 0.25, 0.9292]], "relaxed_in": "r²SCAN+rVV10", "starting_structure": "a calculated one from the Open Quantum Materials Database"}, "ground_state": {"method": "r²SCAN+rVV10", "program": "our DFT code", "energy_above_hull_meV_per_atom": 349, "magnetic_order": "antiferromagnetic"}, "notes_on_the_results": {"notes": ["Within 1.5 eV of the Fermi level the density of states, per eV and atom and averaged over about 0.1 eV, is highest (1.27) at −0.95 eV. It stays above half of that from −1.23 to −0.68 eV. Within 1.5 eV of the Fermi level it is lowest (0.005) at +0.15 eV.", "The remaining notes are on the crystal's structure and ground state.", "Another structure of this formula, one from OQMD in space group Pmc2_1, lies 8 meV per atom below the crystal.", "The ground state's bands, in r²SCAN+rVV10, touch or overlap only slightly, and that functional can close a real gap."]}, "run_times": {"this_property": ["Our DFT code, r²SCAN+rVV10 single point with density of states (8 atoms, 500 k-points, 2,592-point k-mesh for the density of states, spin-polarised): 44 s on 16 vCPUs (AMD EPYC)."]}}